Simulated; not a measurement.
{"formula": "Rh2FeGa", "space_group": "Fm-3m", "property": "plasma frequency and Fermi velocity", "method": {"name": "r²SCAN", "program": "The DFT code and BoltzTraP2 26.3.1", "known_error": "In our tests on 28 metals, its plasma frequencies missed the measured ones by 13% in the median and were mostly too high, most of all in the magnets Fe and FeSn, at 1.7 and 2.6 times the measured."}, "notes": ["BoltzTraP2 interpolated the bands from 145 irreducible k-points. The sums over the Fermi surface are at 300 K, without spin–orbit coupling. The plasma frequency is Drude's, unscreened. All electrons are taken to have one mean free path λ, which isn't calculated. Correlations that make electrons heavier are left out.", "These are the figures of the magnetic order that is given, and can change much with that order.", "The remaining notes are on the crystal's structure and ground state.", "r²SCAN can give a metal moments that are too large, or that the real one lacks, and can choose the wrong order."], "structure": {"cell": {"a": 5.987}, "sites": [["Rh", "8c", 0.25, 0.25, 0.25], ["Fe", "4a", 0, 0, 0], ["Ga", "4b", 0.5, 0.5, 0.5]], "relaxed_in": "r²SCAN", "starting_structure": "a calculated one from the Open Quantum Materials Database"}, "values": {"plasma_frequency_eV": 4.47, "rms_fermi_velocity_1e5_m_per_s": 3.02, "resistivity_times_mean_free_path_1e-16_ohm_m2": 14.3, "spin_polarisation_of_current_percent": 82}, "ground_state": {"method": "r²SCAN", "program": "dft", "energy_above_hull_meV_per_atom": 0, "magnetic_order": "ferromagnetic"}, "notes_on_the_results": {"notes": ["The mean plasma frequency is 4.26 eV for the majority spin and 1.33 eV for the minority spin, which add in squares. In these sums the two spins have 0.11 and 1.02 states per eV and atom, with root-mean-square velocities of 9.26 and 0.95 × 10⁵ m/s. With one relaxation time, the current's spin polarisation is 82%, in favour of the majority spin."]}, "run_times": {"this_property": ["r²SCAN single point with band energies, 3 runs (4 atoms, 16×16×16 k-mesh, spin-polarised): from 14 s (bands at 56 k-points) to 22 s (bands at 320 k-points) on 4 vCPUs (AMD EPYC), summing to 53 s.", "BoltzTraP2, band interpolation and Boltzmann transport, 2 runs (4 atoms): 18 s (9 bands, 56 irreducible k-points) and 20 s (10 bands, 145 irreducible k-points) on 4 vCPUs (AMD EPYC).", "Together these used 6.1 vCPU-minutes."]}}